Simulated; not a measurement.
{"formula": "Hf2CrRh", "space_group": "P4/mmm", "property": "relaxed structure and formation energy", "method": {"name": "r²SCAN", "program": "dft", "known_error": "On magnetic metals in our tests, it missed measured formation enthalpies by 0.08 eV per atom and volumes by 2% on average. Its competing phases and elements may have used any of our builds. Put on one zero, their energies agreed within 0.13 meV per atom in nine of ten, but about one magnetic run in fifty ended in another state."}, "notes": ["A learned potential took the relaxation's first steps, and DFT finished it. No distortion of lower symmetry was looked for, except any that an order of spins or orbitals brings, so the crystal may be unstable against one.", "The values with spin–orbit coupling rest on a further run, with no atom moved and the spins started along c. All the others leave it out.", "The hull is built from a list of measured and predicted phases of these elements, in the same method. Most of those were relaxed by a learned potential and then loosely by DFT, which in a few left the potential's cell as it was.", "In our tests the cohesive energies of 22 transition metals missed by 0.4 eV per atom on average, and a compound carries its elements' errors in proportion.", "The states at the Fermi level are averaged over about 0.1 eV.", "The formation energy is relative to hcp Hf, antiferromagnetic bcc Cr and fcc Rh.", "r²SCAN puts the magnetic metals Cr, Fe and Co too low in energy beside many of their compounds, so one that has been made can seem unstable, most of all where that element is among its competing phases. In our tests, the formation energies of CoSb, Co₂P, Zr₂Co, HfCo₂, FeGe, FeSi and Cr₃Si lay about 0.1 to 0.2 eV per atom above measured ones, but those of Pt's alloys with Cr or Fe (CrPt₃, FePt, FePt₃ and Fe₃Pt) lay about as far below.", "r²SCAN can give a metal moments that are too large, or that the real one lacks, and can choose the wrong order."], "caution": "Some of these results are doubtful; see the notes after them.", "structure": {"cell": {"a": 3.222, "c": 6.516}, "sites": [["Hf", "2g", 0, 0, 0.2473], ["Cr", "1c", 0.5, 0.5, 0], ["Rh", "1d", 0.5, 0.5, 0.5]], "relaxed_in": "r²SCAN", "before_relaxation": {"source": "a calculated one from the Alexandria database", "space_group": "P4/mmm", "cell": {"a": 3.231, "c": 6.492}, "sites": [["Hf", "2g", 0, 0, 0.2436], ["Cr", "1c", 0.5, 0.5, 0], ["Rh", "1d", 0.5, 0.5, 0.5]]}}, "values": {"formation_energy_eV_per_atom": -0.436, "energy_above_hull_meV_per_atom": 45, "cohesive_energy_eV_per_atom": 5.85, "band_gap_eV": 0.0, "states_at_fermi_level_per_eV_per_atom": 0.49, "unenhanced_sommerfeld_coefficient_mJ_per_K2_per_mol_of_atoms": 1.15, "density_g_per_cm3": 12.57, "volume_Å3_per_atom": 16.91, "magnetic_order": "ferromagnetic", "kind_of_order_is_decided_in_this_method": false, "net_moment_μB_per_formula_unit": 1.06, "formation_energy_with_spin_orbit_eV_per_atom": -0.444, "band_gap_with_spin_orbit_eV": 0.0, "states_at_fermi_level_with_spin_orbit_per_eV_per_atom": 0.49, "dimensions_of_bonding": 3, "is_polar": false, "nearest_neighbours_Å": {"Hf–Cr": 2.79, "Hf–Rh": 2.81}, "neighbours": {"Hf": "4 Cr at 2.79 Å, 4 Rh at 2.81 Å and 6 Hf (5 at 3.22 and 1 at 3.29 Å)", "Cr": "8 Hf at 2.79 Å, 4 Cr at 3.22 Å and 2 Rh at 3.26 Å", "Rh": "8 Hf at 2.81 Å, 4 Rh at 3.22 Å and 2 Cr at 3.26 Å"}, "lowest_mixture_of_other_formulas": [{"formula": "Hf2Rh", "space_group": "I4/mmm", "share_of_atoms": 0.75, "formation_energy_eV_per_atom": -0.641, "structure_is_by_analogy": true}, {"formula": "Cr", "share_of_atoms": 0.25}], "energy_above_that_mixture_meV_per_atom": 45}, "notes_on_the_results": {"notes": ["Another structure of this formula, one built by analogy with a form of Hf₂MnRh, in space group Fm-3m, lies 97 meV per atom above the crystal.", "The magnetic order is undecided, since the lowest states are too close to rank with confidence."]}, "run_times": {"relaxation_and_ground_state": ["The learned potential PET-OMat, first guess at the structure, which DFT may not use (4 atoms): 11 s on 4 vCPUs (Intel Xeon).", "r²SCAN single point, 14 runs: from 6 s (4 atoms, 128 k-points, spin-polarised) to 34 s (8 atoms, 256 k-points, spin-polarised, light settings) on 4 vCPUs (AMD EPYC), summing to 3.9 min.", "r²SCAN single point, 3 runs (spin-polarised): from 14 s (16 atoms, 128 k-points, light settings) to 31 s (8 atoms, 1,734 k-points) on 16 vCPUs (AMD EPYC), summing to 64 s.", "r²SCAN relaxation (4 atoms, 512 k-points, spin-polarised, 5 steps): 19 s on 4 vCPUs (AMD EPYC).", "r²SCAN relaxation, 8 runs (spin-polarised): from 12 s (8 atoms, 256 k-points, 4 steps) to 42 s (16 atoms, 128 k-points, 5 steps) on 16 vCPUs (AMD EPYC), summing to 3.5 min.", "r²SCAN single point with band energies (4 atoms, 3,468 k-points, bands at 277 k-points, spin-polarised): 19 s on 16 vCPUs (AMD EPYC).", "r²SCAN single point with density of states (4 atoms, 2,000 k-points, spin-polarised): 35 s on 4 vCPUs (AMD EPYC).", "r²SCAN+SOC single point with density of states (4 atoms, 2,000 k-points): 34 s on 16 vCPUs (AMD EPYC).", "Together these used 1.8 vCPU-hours."]}}